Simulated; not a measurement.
{"material": "ZrO2 with La on 6.25% of the cation sites, Ce on 3.12% of the cation sites and compensating vacancies on 1.56% of the O sites, stress-free", "series": ["Fluorite oxides with 2 La on cation sites, 1 Ce on cation sites and 1 anion vacancy, in a cell of 32 formula units, stress-free: the host changes", "ZrO2 with 2 X on cation sites, 1 Ce on cation sites and 1 anion vacancy, in a cell of 32 formula units, stress-free: the element X changes", "ZrO2 with 2 La on cation sites, 1 X on cation sites and 1 anion vacancy, in a cell of 32 formula units, stress-free: the element X changes", "ZrO2 with 2n La on cation sites, n Ce on cation sites and n anion vacancies, in a cell of 32 formula units, stress-free: the number n changes"], "method": "Plane-wave PAW DFT in our DFT code, with static nuclei, in a neutral periodic cell of 32 formula units, Zr29La2CeO63. Structures were searched with the learned potential PET-MAD, which also proposed the steps, and relaxed on r²SCAN+rVV10's forces at the k-point (¼, ¼, ¼). Values in r²SCAN, PBEsol and LDA are each relaxed again in that functional, on its own lattice, and HSE06's are single points on the r²SCAN+rVV10 structures. Energies, gaps and charges are taken on four k-points that include Γ, after a search for lower electronic states, which also tries spin in the main method, and in the others if the gap is narrow. A gap is between the last filled and the first empty level there, a defect's included. The smooth cutoff is centred at 570 eV, or 510 eV in HSE06. The cell's edges are free and its angles held. The polar phase's long axis is a, its polar and spacer layers alternate along b, and its polar axis is c. Space groups are those of the pure oxides. The starting state was tested for a plateau by relaxing its atoms further, towards 0.001 eV/Å, and then its cell if they moved, and any fall of over 0.5 meV per formula unit was kept. The reversed states and any minimum on a route weren't tested so. The cations are in one fixed quasi-random arrangement. Coordinations are Hoppe's effective ones, with their weighted bond lengths. The dopants' and vacancies' sites aren't searched again in the reversed state, so it can differ in energy. Uniform reversal is a climbing elastic band on which the rows of anions along c are held in step, as is the ions' net shift along a and b. The atoms are otherwise free. A barrier is its top over the starting state. That top wasn't tested for a second unstable direction, so a lower way may lie beside it. The polarisation is half the charge that a reversal moves along c, by Berry phases. Those phases, and the images' and the reversed state's energies, are at (¼, ¼, ¼). The steepest slope is the field along c at which the band's own path would run downhill throughout. Nothing is relaxed in a field, so it only estimates the intrinsic coercive field. Real films switch by nuclei and moving walls, at lower fields. The free path holds no atoms, and its barrier depends on the cell's size. It was searched with PET-MAD, on which its way between the saddles rests. The other methods have only the saddle that is highest in the main one.", "known_errors": ["The checks against measurements give mean differences, for r²SCAN+rVV10 unless another method is named. Our marks were set beforehand. A value's is in brackets, and changes between compositions or stresses have to be within 50% of their size, with 80% going the right way.", "The polarisation by the tetragonal route, against spontaneous ones inferred from Y-doped HfO2 films: 12% off on 3 values (mark 20%). This met our marks.", "That polarisation, against √3 times the remanent one of (111) HfO2 films with Ce, Y or Zr: 2.1 times as large on 5 values (mark 20%); the changes are 46% off; 2 of 2 go the right way. This missed our marks. A remanent value counts only the part of a film that is polar and switches.", "The steepest slope of a uniform reversal's energy against its polarisation, on the route where it's least, against the coercive fields along c of (111) HfO2 films with Ce, Y or Zr: 7.7 times as large on 5 values (mark 50%). This missed our marks. Films switch by nuclei and moving walls.", "Barriers have no measured values. Other dopants weren't checked, nor the effects of vacancies or strain.", "VASP's r²SCAN+rVV10 differs by 4% on 22 barriers (of 74 meV per formula unit on average).", "In undoped crystals, on 24 barriers (of 106 meV per formula unit on average), the differences from the RPA are 5% for r²SCAN+rVV10, 7% for r²SCAN, 5% for PBEsol, 9% for LDA and 12% for HSE06.", "The free path is searched twice, the second time harder, and the lower sound one is kept. ", "Our DFT code warns that the Berry phases' mesh is coarse, but 2×2×4 k-points changed 15 polarisations by 0.3% at most.", "Another quasi-random arrangement of the dopants changed 48 uniform barriers by 11% on average, and 37 meV per formula unit at most."], "doubts": ["Some of these results are doubtful; see the notes after them."], "starting_state": {"r²SCAN+rVV10": {"a_b_c_A": [5.302, 5.099, 5.149], "volume_per_cation_site_A3": 34.81, "by_element": {"La": {"coordination": 6.7, "bond_A": 2.399, "bader_charge_e": 2.14}, "Zr": {"coordination": 6.6, "bond_A": 2.145, "bader_charge_e": 2.68}, "Ce": {"coordination": 6.9, "bond_A": 2.281, "bader_charge_e": 2.42}, "O": {"coordination": 3.3, "bond_A": 2.154, "bader_charge_e": -1.34}}, "mean_anion_shifts_from_fluorite_A": {"tetragonal_along_a": 0.339, "polar_along_c": 0.26, "antipolar_along_c": 0.258}}, "gap_eV": {"r²SCAN+rVV10": 2.36, "HSE06": 3.96}}, "uniform_reversal": {"by the tetragonal structure": {"motion": "The threefold oxygens go back through their fluorite sites, and the same layers end polar.", "barrier_meV_per_formula_unit": {"r²SCAN+rVV10": 35.3, "r²SCAN": 33.8, "PBEsol": 31.7, "HSE06": 31.9}, "polarisation_uC_per_cm2": {"r²SCAN+rVV10": 44.4, "r²SCAN": 42.5, "PBEsol": 44.7}, "steepest_slope_as_a_field_there_and_back_MV_per_cm": {"r²SCAN+rVV10": [7.1, 4.6], "r²SCAN": [7.4, 3.5], "PBEsol": [6.9, 4.8]}, "reversed_state's_energy_meV_per_formula_unit": {"r²SCAN+rVV10": 30.6, "r²SCAN": 28.8, "PBEsol": 27.1}, "r²SCAN+rVV10": {"tetragonal_minimum": "yes", "anions'_mean_travel_against_the_cations_A": 0.497, "effective_charge_of_an_anion_over_that_travel_e": -1.97, "images": {"charge_switched_uC_per_cm2": [0.0, 6.1, 13.0, 20.2, 27.9, 35.5, 43.1, 53.0, 62.1, 69.6, 74.9, 82.4, 88.7], "energy_meV_per_formula_unit": [0.0, 4.6, 14.9, 19.2, 16.4, 9.4, 4.4, 10.1, 21.8, 32.3, 35.1, 32.7, 30.6], "largest_force_left_eV_per_A": 0.04}}, "top": {"r²SCAN+rVV10": {"a_b_c_A": [5.272, 5.143, 5.152], "volume_per_cation_site_A3": 34.92, "by_element": {"La": {"coordination": 6.9, "bond_A": 2.391, "bader_charge_e": 2.14}, "Zr": {"coordination": 6.4, "bond_A": 2.142, "bader_charge_e": 2.69}, "Ce": {"coordination": 7.1, "bond_A": 2.283, "bader_charge_e": 2.41}, "O": {"coordination": 3.2, "bond_A": 2.153, "bader_charge_e": -1.34}}, "mean_anion_shifts_from_fluorite_A": {"tetragonal_along_a": 0.3, "polar_along_c": -0.155, "antipolar_along_c": -0.131}}, "gap_eV": {"r²SCAN+rVV10": 2.48, "HSE06": 4.05}}}, "with the layers changing roles": {"motion": "The spacer layers turn polar as the polar ones turn into spacers. Halfway is the Pbcn structure, or the tetragonal one where the antipolar shift vanishes.", "barrier_meV_per_formula_unit": {"r²SCAN+rVV10": 33.0, "r²SCAN": 31.8, "PBEsol": 30.3, "LDA": 27.7, "HSE06": 30.8}, "polarisation_uC_per_cm2": {"r²SCAN+rVV10": 44.0, "r²SCAN": 42.1, "PBEsol": 44.3, "LDA": 45.5}, "steepest_slope_as_a_field_there_and_back_MV_per_cm": {"r²SCAN+rVV10": [6.8, 5.2], "r²SCAN": [6.8, 5.1], "PBEsol": [6.4, 4.8], "LDA": [6.6, 4.1]}, "reversed_state's_energy_meV_per_formula_unit": {"r²SCAN+rVV10": 17.7, "r²SCAN": 15.9, "PBEsol": 16.6, "LDA": 19.0}, "antipolar_shift_near_halfway_A": {"r²SCAN+rVV10": 0.05, "r²SCAN": 0.04, "PBEsol": 0.05, "LDA": 0.05}, "r²SCAN+rVV10": {"anions'_mean_travel_against_the_cations_A": 0.494, "effective_charge_of_an_anion_over_that_travel_e": -1.97, "images": {"charge_switched_uC_per_cm2": [0.0, 0.9, -0.2, -0.3, 2.1, 5.9, 11.8, 20.2, 32.5, 53.1, 67.7, 78.8, 88.1], "energy_meV_per_formula_unit": [0.0, 0.1, 0.0, 0.0, 0.6, 3.9, 12.3, 21.9, 22.2, 22.9, 32.9, 25.1, 17.7], "largest_force_left_eV_per_A": 0.04}}, "top": {"r²SCAN+rVV10": {"a_b_c_A": [5.274, 5.136, 5.15], "volume_per_cation_site_A3": 34.87, "by_element": {"La": {"coordination": 7.0, "bond_A": 2.395, "bader_charge_e": 2.14}, "Zr": {"coordination": 6.3, "bond_A": 2.138, "bader_charge_e": 2.69}, "Ce": {"coordination": 7.2, "bond_A": 2.289, "bader_charge_e": 2.41}, "O": {"coordination": 3.2, "bond_A": 2.151, "bader_charge_e": -1.34}}, "mean_anion_shifts_from_fluorite_A": {"tetragonal_along_a": 0.294, "polar_along_c": -0.111, "antipolar_along_c": 0.112}}, "gap_eV": {"r²SCAN+rVV10": 2.52, "HSE06": 4.08}}}, "across the cation planes": {"motion": "The threefold oxygens go on through a plane of cations, by the Pbcm structure. That moves charge the opposite way to the other two routes.", "barrier_meV_per_formula_unit": {"r²SCAN+rVV10": 120.8, "r²SCAN": 131.8, "PBEsol": 123.6, "LDA": 122.5, "HSE06": 150.4}, "polarisation_uC_per_cm2": {"r²SCAN+rVV10": 68.2, "r²SCAN": 69.4, "PBEsol": 68.7, "LDA": 69.3}, "steepest_slope_as_a_field_there_and_back_MV_per_cm": {"r²SCAN+rVV10": [13.4, 13.7], "r²SCAN": [14.2, 14.3], "PBEsol": [14.2, 14.3], "LDA": [14.5, 14.4]}, "reversed_state's_energy_meV_per_formula_unit": {"r²SCAN+rVV10": -1.0, "r²SCAN": -1.1, "PBEsol": -0.9, "LDA": -0.5}, "r²SCAN+rVV10": {"anions'_mean_travel_against_the_cations_A": 0.745, "effective_charge_of_an_anion_over_that_travel_e": -2.02, "images": {"charge_switched_uC_per_cm2": [0.0, 8.3, 18.8, 32.4, 49.3, 68.6, 87.2, 103.7, 117.0, 127.8, 136.4], "energy_meV_per_formula_unit": [0.0, 6.9, 30.8, 69.8, 105.6, 120.5, 105.8, 71.7, 34.3, 6.4, -1.0], "largest_force_left_eV_per_A": 0.04}}, "top": {"r²SCAN+rVV10": {"a_b_c_A": [5.331, 5.043, 5.069], "volume_per_cation_site_A3": 34.07, "by_element": {"La": {"coordination": 6.6, "bond_A": 2.417, "bader_charge_e": 2.13}, "Zr": {"coordination": 6.1, "bond_A": 2.13, "bader_charge_e": 2.67}, "Ce": {"coordination": 6.3, "bond_A": 2.274, "bader_charge_e": 2.39}, "O": {"coordination": 3.0, "bond_A": 2.129, "bader_charge_e": -1.33}}, "mean_anion_shifts_from_fluorite_A": {"tetragonal_along_a": 0.354, "polar_along_c": 0.626, "antipolar_along_c": 0.625}}, "gap_eV": {"r²SCAN+rVV10": 2.19, "HSE06": 3.71}}}}, "easiest_uniform_route": {"r²SCAN+rVV10": "with the layers changing roles", "r²SCAN": "with the layers changing roles or by the tetragonal structure (within 2 meV)", "HSE06": "with the layers changing roles or by the tetragonal structure (within 2 meV)"}, "lowest_free_path_found": {"search": "PET-MAD relaxed 14 paths, towards 3 reversed states. The one that was kept, by its r²SCAN+rVV10 top, began as the route with the layers changing roles, taken as a moving front. It has 2 high summits in PET-MAD, of which r²SCAN+rVV10 refined 1.", "barrier_meV_per_formula_unit": {"r²SCAN+rVV10": 26.5, "HSE06": 25.6}, "r²SCAN+rVV10": {"barrier_eV_per_cell": 0.85, "barrier_over_the_lowest_uniform_one": 0.8, "rows_of_oxygen_at_the_top": {"under a fifth of the way": 2, "on their way": 6, "over four fifths of the way": 8}}, "top": {"r²SCAN+rVV10": {"a_b_c_A": [5.264, 5.134, 5.149], "volume_per_cation_site_A3": 34.79, "by_element": {"La": {"coordination": 7.2, "bond_A": 2.403, "bader_charge_e": 2.14}, "Zr": {"coordination": 6.3, "bond_A": 2.142, "bader_charge_e": 2.69}, "Ce": {"coordination": 7.6, "bond_A": 2.302, "bader_charge_e": 2.42}, "O": {"coordination": 3.2, "bond_A": 2.157, "bader_charge_e": -1.34}}, "mean_anion_shifts_from_fluorite_A": {"tetragonal_along_a": 0.28, "polar_along_c": -0.084, "antipolar_along_c": 0.093}}, "gap_eV": {"r²SCAN+rVV10": 2.53, "HSE06": 4.08}}}, "changes": {"from": "ZrO2, stress-free", "the barrier to uniform reversal by the tetragonal structure, in meV per formula unit": {"r²SCAN+rVV10": -6.9, "r²SCAN": -7.0, "PBEsol": -9.8, "HSE06": -9.2, "methods_agree_on_the_sign": "yes among these, but there is no value in LDA"}, "the barrier to uniform reversal with the layers changing roles, in meV per formula unit": "Not compared, as the two cases' bands pass by different structures halfway.", "the barrier to uniform reversal across the cation planes, in meV per formula unit": {"r²SCAN+rVV10": -8.3, "r²SCAN": -10.6, "PBEsol": -11.2, "LDA": -8.2, "HSE06": -13.4, "methods_agree_on_the_sign": "yes"}, "the barrier on the lowest free path found, in meV per formula unit": {"r²SCAN+rVV10": -15.7, "HSE06": -15.3, "methods_agree_on_the_sign": "yes among these, but there is no value in r²SCAN, PBEsol and LDA", "note": "The two paths lead to different reversed states, by different routes, which the methods can rank differently. The two paths differ in kind, as only one has its rows in step at its top."}, "the polarisation that reverses by the tetragonal structure, in μC/cm²": {"r²SCAN+rVV10": -9.3, "r²SCAN": -9.2, "PBEsol": -9.8, "methods_agree_on_the_sign": "yes among these, but there is no value in LDA"}, "the polarisation that reverses across the cation planes, in μC/cm²": {"r²SCAN+rVV10": 1.7, "r²SCAN": 1.6, "PBEsol": 2.5, "LDA": 3.2, "methods_agree_on_the_sign": "yes"}}, "r²SCAN+rVV10_structure_at_the_top_with_the_layers_changing_roles": {"cell_A": [[10.549, 0.0, 0.0], [0.0, 10.272, 0.0], [0.0, 0.0, 10.299]], "fractional_positions": {"La": "0.9977 0.9971 0.0175; 0.5018 0.5048 0.5222", "Zr": "0.0098 0.0033 0.5259; 0.9854 0.2567 0.2777; 0.9941 0.2639 0.7767; 0.0066 0.4978 0.0308; 0.0101 0.4932 0.5237; 0.9874 0.7569 0.2794; 0.0132 0.7304 0.7529; 0.2372 0.9936 0.2743; 0.2417 0.9993 0.7721; 0.2599 0.2451 0.0168; 0.2577 0.2536 0.5208; 0.2474 0.4982 0.7818; 0.2623 0.7567 0.0286; 0.2582 0.7640 0.5301; 0.5160 0.9997 0.0215; 0.5034 0.0026 0.5205; 0.4904 0.2479 0.2679; 0.4943 0.2572 0.7684; 0.5047 0.4976 0.0236; 0.4898 0.7602 0.2775; 0.4996 0.7555 0.7713; 0.7427 0.0023 0.2777; 0.7399 0.0175 0.7607; 0.7530 0.2584 0.0293; 0.7603 0.2677 0.5284; 0.7432 0.5018 0.2781; 0.7469 0.5075 0.7797; 0.7458 0.7426 0.0309; 0.7601 0.7635 0.5297", "Ce": "0.2452 0.4988 0.2690", "O": "0.1668 0.1121 0.1256; 0.0787 0.1087 0.3700; 0.1685 0.1057 0.6148; 0.0999 0.1205 0.8590; 0.0992 0.3648 0.1469; 0.1345 0.3637 0.4035; 0.1059 0.3698 0.6487; 0.1502 0.3658 0.8985; 0.1568 0.6121 0.1150; 0.0860 0.6179 0.3835; 0.1526 0.6216 0.6383; 0.0891 0.5995 0.8742; 0.1115 0.8557 0.1559; 0.1432 0.8716 0.4023; 0.1086 0.8706 0.6444; 0.1496 0.8585 0.8885; 0.4163 0.1375 0.1195; 0.3332 0.1318 0.3758; 0.4175 0.1500 0.6194; 0.3458 0.1344 0.8726; 0.3579 0.3782 0.1323; 0.3856 0.3673 0.3873; 0.3475 0.3798 0.6511; 0.4021 0.3829 0.8904; 0.4089 0.6373 0.1381; 0.3443 0.6455 0.3917; 0.3923 0.6527 0.6509; 0.3447 0.6297 0.8944; 0.3562 0.8862 0.1499; 0.3928 0.8840 0.4016; 0.3578 0.8964 0.6463; 0.4090 0.8787 0.9005; 0.6634 0.1079 0.1259; 0.5811 0.1057 0.3672; 0.6589 0.1209 0.6173; 0.5946 0.1265 0.8781; 0.6014 0.3605 0.1444; 0.6488 0.3641 0.3926; 0.6231 0.3696 0.6628; 0.6521 0.3891 0.9066; 0.6611 0.5968 0.1216; 0.5986 0.6236 0.3608; 0.6610 0.6361 0.6464; 0.5979 0.6333 0.8913; 0.6006 0.8600 0.1416; 0.6466 0.8728 0.4001; 0.6052 0.8820 0.6503; 0.6836 0.8913 0.9039; 0.8996 0.1515 0.1368; 0.8310 0.1451 0.3817; 0.9121 0.1466 0.6284; 0.8445 0.1409 0.8782; 0.8513 0.3900 0.1473; 0.8918 0.3899 0.3994; 0.8610 0.3951 0.6498; 0.8966 0.3929 0.8970; 0.9083 0.6384 0.1324; 0.8354 0.6469 0.3808; 0.9085 0.6398 0.6190; 0.8507 0.6694 0.8744; 0.8461 0.8754 0.1515; 0.8944 0.8891 0.4042; 0.8630 0.8864 0.6672"}}, "notes_on_the_results": {"doubts": ["In LDA, the reversed state of the route by the tetragonal structure relaxed to a structure nearer to the tetragonal phase. It ended 0.22 Å rms from the pure tetragonal phase, with 1 atom over 0.7 Å from its sites, and 15% of the way to the polar phase.", "r²SCAN+rVV10 found no saddle near the free path's top, which was only relaxed across PET-MAD's path, and wasn't relaxed in other functionals."]}, "run_times": ["tighter r²SCAN+rVV10 relaxations of the phases in our DFT code, 12 runs (95 atoms): 56 to 247 s each on 8 vCPUs (AMD EPYC, Intel Xeon).", "one route's r²SCAN+rVV10 relaxations and elastic bands in our DFT code, with starts and steps from PET-MAD, 3 runs (95 atoms): 705 to 1,281 s each on 8 vCPUs (AMD EPYC, Intel Xeon).", "a search for paths with PET-MAD, and its r²SCAN+rVV10 saddles in our DFT code, 2 runs (95 atoms): 1,859 to 2,115 s each on 16 vCPUs (Intel Xeon).", "r²SCAN+rVV10 single points in our DFT code, with a search for lower electronic states and Bader charges (95 atoms): 1,654 s on 8 vCPUs (AMD EPYC).", "the phases, bands and saddle relaxed again in r²SCAN, in our DFT code, with steps from PET-MAD (95 atoms): 1,462 s on 8 vCPUs (AMD EPYC).", "tighter r²SCAN relaxations of the phases in our DFT code (95 atoms): 260 s on 8 vCPUs (AMD EPYC).", "r²SCAN single points in our DFT code, with a search for lower electronic states (95 atoms): 545 s on 8 vCPUs (AMD EPYC).", "the phases, bands and saddle relaxed again in PBEsol, in our DFT code, with steps from PET-MAD (95 atoms): 2,344 s on 8 vCPUs (Intel Xeon).", "tighter PBEsol relaxations of the phases in our DFT code (95 atoms): 231 s on 8 vCPUs (AMD EPYC).", "PBEsol single points in our DFT code, with a search for lower electronic states (95 atoms): 599 s on 8 vCPUs (Intel Xeon).", "the phases, bands and saddle relaxed again in LDA, in our DFT code, with steps from PET-MAD (95 atoms): 2,831 s on 8 vCPUs (Intel Xeon).", "tighter LDA relaxations of the phases in our DFT code (95 atoms): 243 s on 8 vCPUs (AMD EPYC).", "LDA single points in our DFT code, with a search for lower electronic states (95 atoms): 513 s on 8 vCPUs (AMD EPYC).", "HSE06 single points in our DFT code, with a search for lower electronic states (95 atoms): 3,013 s on 16 vCPUs (AMD EPYC).", "r²SCAN+rVV10 single points in our DFT code, with a search for lower electronic states and Berry phases (95 atoms): 2,826 s on 8 vCPUs (Intel Xeon).", "r²SCAN single points in our DFT code, with a search for lower electronic states and Berry phases (95 atoms): 1,674 s on 8 vCPUs (AMD EPYC).", "PBEsol single points in our DFT code, with a search for lower electronic states and Berry phases (95 atoms): 1,357 s on 8 vCPUs (AMD EPYC).", "LDA single points in our DFT code, with a search for lower electronic states and Berry phases (95 atoms): 1,969 s on 8 vCPUs (Intel Xeon).", "r²SCAN+rVV10 single points in our DFT code, with a search for lower electronic states, 2 runs (95 atoms): 246 to 388 s each on 8 vCPUs (Intel Xeon).", "HSE06 single points in our DFT code, with a search for lower electronic states (95 atoms): 16 s on one H100."]}